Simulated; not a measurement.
{"formula": "C3H3F3LiNO3S", "space_group": "P2_1/c", "property": "Bader charges", "method": {"name": "r²SCAN+rVV10, with Bader's analysis of the density", "program": "our DFT code", "known_error": "In our tests on over 100 crystals, our DFT code's and VASP's mean charges of an element differed by 0.01 e in the median, and by about 0.3 e at most, in perchlorates, where our DFT code's match a calculation with all the electrons."}, "notes": ["Sites are numbered by element in the order of the structure's list, and are given only where an element's atoms differ by 0.05 e or more.", "A Bader charge is not an oxidation state: in a salt it's usually smaller, and in an alloy it also counts how the atoms share the space.", "Our own script averages the atoms' charges, and gives any maximum of the density on a bond between two like atoms of a non-metal or metalloid to those atoms.", "The remaining notes are on the crystal's structure and ground state.", "The gap in r²SCAN+rVV10 is typically 20 to 30% too narrow, by our tests."], "structure": {"cell": {"a": 5.37, "b": 14.238, "c": 9.164, "beta": 89.57}, "sites": [["Li", "4e", 0.2113, 0.0609, 0.1725], ["C", "4e", 0.2186, 0.7429, 0.5506], ["C", "4e", 0.258, 0.0769, 0.5105], ["C", "4e", 0.2649, 0.1075, 0.66], ["O", "4e", 0.1143, 0.6094, 0.363], ["O", "4e", 0.2592, 0.5658, 0.6059], ["O", "4e", 0.4518, 0.1357, 0.0707], ["N", "4e", 0.2514, 0.0546, 0.3898], ["H", "4e", 0.0957, 0.0854, 0.7169], ["H", "4e", 0.2774, 0.1841, 0.6628], ["H", "4e", 0.4273, 0.078, 0.7141], ["S", "4e", 0.2923, 0.6254, 0.4784], ["F", "4e", -0.0103, 0.7435, 0.6082], ["F", "4e", 0.2295, 0.6927, 0.9444], ["F", "4e", 0.3822, 0.7342, 0.1529]], "relaxed_in": "r²SCAN+rVV10", "starting_structure": "a measured one from the Crystallography Open Database"}, "values": {"mean_charges_e": {"Li": 0.91, "C": 0.97, "O": -1.42, "N": -1.4, "H": 0.12, "S": 3.51, "F": -0.67}, "charges_of_unlike_sites_e": {"C1": 1.84, "C2": 1.0, "C3": 0.07}, "mean_basin_volumes_Å3": {"Li": 3.1, "C": 7.8, "O": 18.6, "N": 22.2, "H": 6.1, "S": 4.8, "F": 15.0}}, "ground_state": {"method": "r²SCAN+rVV10", "program": "our DFT code", "energy_above_hull_meV_per_atom": 292, "magnetic_order": "none"}, "notes_on_the_results": {"notes": ["The remaining notes are on the crystal's structure and ground state.", "Its volume ends 8% smaller than in the measured structure from which it began. The calculation leaves out thermal and zero-point expansion."]}, "run_times": {"this_property": ["Our DFT code, r²SCAN+rVV10 single point with Bader charges (60 atoms, 60 k-points): 49 s on 16 vCPUs (AMD EPYC)."]}}